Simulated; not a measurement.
{"step": "O2* → 2 O*", "face": "tetragonal MoSi₂(110)", "about": "Part of a network of reactions for the thermal atomic layer deposition of MoSi2 on itself. The slab was cut from the crystal at rev-vdW-DF2's lattice (a = 3.215, c = 7.867 Å), and is 6.8 Å thick, with its lowest 50% of atoms held and Mo and Si outermost. In rev-vdW-DF2 its surface energy is 8% above that of the lowest face that was tried, (112), at chemical potentials midway between those of the film's equilibria with its two neighbouring solids. In rev-vdW-DF2's tests of this slab with Cl, CO and an adatom, a finer k-mesh than the energies' moved an energy of adsorption by up to 0.005 eV (0.2%), a wider cell (where the site was the same) by 0.007 eV (0.3%), and more held layers by 0.04 eV (2.1%), where the percentages are of those energies' mean size. The film is taken to be this form of the crystal, though it may grow in another, or be amorphous.", "method": "Plane-wave PAW DFT in our DFT code. rev-vdW-DF2 made the structures and vibrations, from starts that learned potentials proposed, and r²SCAN+rVV10, optB88-vdW and RPBE are single points on those structures. optB88-vdW is close kin to rev-vdW-DF2, so their agreement shows little, and RPBE has no dispersion, so it binds large fragments too weakly. A star marks what is adsorbed. Each fragment is alone in its cell on a clean face, where a film that grows is crowded and rough. Energies are electronic, with no zero-point energy unless they say so. The slab is Mo28Si56, with its lowest 42 atoms held, in a cell of 1.25 nm² by 22.5 Å, with a dipole correction. Its k-mesh is 2×2 shifted for structures and 3×3 for energies, which are extrapolated from a Gaussian smearing of 0.2 eV. Each energy had a search for lower electronic states. rev-vdW-DF2's also tested for a magnet, and the other methods have spin only where it found one. Wavenumbers are with the slab held still, so by the reduced mass the stretch of a bond to one of its atoms is too low, by up to about half where that atom is much the lighter. Reactants and products are each at their lowest found, and apart, from runs that aren't among those timed here. For a metal complex that any cycle doses, a whole silane, H2, O2, O3 and N2O, that is only among the forms in which it lands from the gas. Free molecules and solids were relaxed in rev-vdW-DF2 too, in cells and meshes of their own, and each method has one cutoff for them and the slab. Atoms count as bonded within 1.22 times the sum of their covalent radii plus 0.1 Å, and hollows of different stacking aren't told apart.", "search": "The learned potential PET-MAD began 18 scans and 40 guesses with the bonds half made, and refined the lowest, which it also tried at 24 other places. Another learned potential climbed from 32 copies of the lowest tops. DFT tried 2 of the lowest paths, and a lower one may exist. Moves between sites and conformers are taken to be faster than the step. One calculator jumped between all these structures, which is the likely cause of any warning on its trajectory's energy.", "known_errors": ["Against 15 barriers of small molecules on Ru, Rh, Ir and NiAl, derived from measurements (three are those of functionals that match molecular beams, one of them RPBE), the mean absolute error was 0.41 eV (46% of the mean size) in rev-vdW-DF2, 0.50 (55%) in r²SCAN+rVV10, 0.35 (39%) in optB88-vdW and 0.16 (18%) in RPBE. On average rev-vdW-DF2 put the 7 from the gas 0.56 eV (77%) too low, the 5 splittings on the surface 0.29 eV (31%) too low and the 3 recombinations 0.28 eV (22%) too high. In rev-vdW-DF2, 29 differences between them of over 0.2 eV (0.87 on average) were 58% off, and 86% had the right sign. So rev-vdW-DF2 missed our pass mark (0.2 eV and 25%, with differences under 50% off and 85% right in sign). RPBE met it. Trends between faces are barely tested. No measured case had a halogen, a precursor or a large ligand, or was on Mo or a silicide.", "A random 162 steps were searched again on PET-MAD alone, about three times as hard and from another seed. In rev-vdW-DF2 its top was over 0.1 eV lower (about 14% of a typical barrier) in 24, and that much higher in 11. Only 10 of the lower ones were converged saddles that lead to the products, and those were at most 0.5 eV lower.", "As a test of the program alone, VASP made r²SCAN+rVV10 single points on the same structures for 1099 steps of smaller fragments without spin. Its barriers differed from our DFT code's by a mean 0.004 eV (0.6% of their mean size), and by at most 0.03."], "outcome": "The top is a saddle that was converged on DFT's forces, with a negative curvature along its mode. DFT relaxations from its two sides gave the structures before and after it. Those could stop at 0.05 eV/Å, so either may be a shelf and no true minimum. The saddle's mode hardly changes the reacting O–O distance, so it's mainly another motion, such as a turn, a slide or an approach to the slab.", "top_above_the_reactants_eV": {"rev-vdW-DF2": 0.12, "r²SCAN+rVV10": 0.14, "optB88-vdW": 0.12, "RPBE": 0.17, "range": "0.05 eV, 36% of their mean size (0.02 eV without RPBE)"}, "top_above_the_free_molecule_eV": {"rev-vdW-DF2": -2.68, "r²SCAN+rVV10": -2.56, "optB88-vdW": -2.76, "RPBE": -1.92, "range": "0.84 eV, 34% of their mean size (0.20 eV without RPBE)", "signs": "agree"}, "reaction_energy_eV": {"rev-vdW-DF2": -4.07, "r²SCAN+rVV10": -4.33, "optB88-vdW": -4.1, "RPBE": -3.84, "range": "0.49 eV, 12% of their mean size (0.26 eV without RPBE)", "signs": "agree"}, "rates": {"about": "By transition-state theory, at kT/h over the highest in free energy of the top and the two sides, with no tunnelling, diffusion or count of equivalent paths. Where two fragments meet, a constant is per site, and is to be multiplied by both coverages. The adsorbate's atoms vibrate harmonically on a rigid slab, with imaginary modes and those under 50 cm⁻¹ raised to that, which understates the entropy of what is loosely bound.", "°C": [200, 300, 400], "forward": {"rev-vdW-DF2_zero_point_change_to_the_top_eV": -0.02, "rev-vdW-DF2_prefactor_over_the_top_at_300_°C_per_s": "5.1e+12", "log10_rate_constant_per_s": {"rev-vdW-DF2": [11.7, 11.9, 12.0], "r²SCAN+rVV10": [11.5, 11.7, 11.9], "optB88-vdW": [11.7, 11.9, 12.0], "RPBE": [11.1, 11.4, 11.6], "range": [0.6, 0.5, 0.4], "range_without_RPBE": [0.2, 0.2, 0.1]}}, "backward": {"rev-vdW-DF2_zero_point_change_to_the_top_eV": -0.01, "rev-vdW-DF2_prefactor_over_the_top_at_300_°C_per_s": "6.5e+12", "log10_rate_constant_per_s": {"rev-vdW-DF2": [-31.7, -23.9, -18.4], "r²SCAN+rVV10": [-34.6, -26.3, -20.5], "optB88-vdW": [-32.0, -24.2, -18.7], "RPBE": [-29.8, -22.4, -17.1], "range": [4.8, 3.9, 3.4], "range_without_RPBE": [2.9, 2.4, 2.1]}}, "from_the_gas": {"about": "Of an ideal gas that is trapped at every collision, and then either leaves or takes this step, on 15 sites a nm².", "collisions_per_site_and_s_at_10_Pa": [14000.0, 13000.0, 12000.0], "log10_chance_per_collision": {"rev-vdW-DF2": [0.0, 0.0, 0.0], "r²SCAN+rVV10": [0.0, 0.0, 0.0], "optB88-vdW": [0.0, 0.0, 0.0], "RPBE": [0.0, 0.0, 0.0], "range": [0.0, 0.0, 0.0], "range_without_RPBE": [0.0, 0.0, 0.0]}}}, "in_rev-vdW-DF2": {"apart": {"O2*": "O to 1 Si; O to 1 Mo", "O*": "O to 1 Mo and 2 Si"}, "along_the_path": {"before": {"eV_against_the_top_on_the_structures_mesh": -0.11, "parting_O1–O2_Å": 1.45, "bonded": "O to 1 Si; O to 1 Mo"}, "top": {"eV_against_the_top_on_the_structures_mesh": 0.0, "parting_O1–O2_Å": 1.5, "bonded": "O to 1 Si; O to 1 Mo"}, "after": {"eV_against_the_top_on_the_structures_mesh": -3.51, "parting_O1–O2_Å": 2.68, "bonded": "O to 1 Mo and 1 Si (×2)"}}, "at_the_top": {"bonds_to_the_slab_Å": {"O1–Si(s)": [1.74], "O2–Mo(s)": [2.01]}, "own_bonds_Å": {"O1–O2": 1.5}, "bader_charge_e": -1.35, "bader_charges_e": {"O1": -0.8, "O2": -0.55}, "work_function_eV": {"clean": 4.45, "with_it": 4.78}, "d_band_centre_of_the_bonded_atoms_when_clean_eV": -0.11, "largest_move_of_a_slab_atom_Å": 0.23, "wavenumbers_cm-1": "135i 163 243 402 542 563", "structure_Å": "O1 0.00 0.00 1.68; O2 -1.11 -1.00 1.69; Si(s) 0.54 -0.08 0.02; Mo(s) -1.32 -2.09 0.01"}}, "doubts": ["Some of these results are doubtful; see the notes after them."], "notes_on_the_results": {"doubts": ["On PET-MAD the molecule broke as it landed in 31 of 40 tries, so it probably also has a faster way to split than this one."]}, "run_times": ["a search for a fragment's poses with the learned potential PET-MAD (86 atoms): 378 s on 16 vCPUs (Intel Xeon).", "a search for a step's saddles with the learned potential PET-MAD (86 atoms): 855 s on 16 vCPUs (AMD EPYC).", "rev-vdW-DF2 search for a saddle and its ends in our DFT code, with the learned potential PET-MAD choosing the steps, 2 runs (86 atoms): 1,104 to 1,280 s each on 16 vCPUs (Intel Xeon).", "rev-vdW-DF2 relaxation of a slab in our DFT code (84 atoms): 23 s on 16 vCPUs (AMD EPYC).", "rev-vdW-DF2 single point on a slab in our DFT code, with a search for lower electronic states, 3 runs (84 to 86 atoms): 35 to 723 s each on 16 vCPUs (AMD EPYC, Intel Xeon).", "r²SCAN+rVV10 single point on a slab in our DFT code, with a search for lower electronic states, 2 runs (84 to 86 atoms): 143 to 251 s each on 16 vCPUs (AMD EPYC, Intel Xeon).", "optB88-vdW single point on a slab in our DFT code, with a search for lower electronic states, 2 runs (84 to 86 atoms): 41 to 63 s each on 16 vCPUs (AMD EPYC, Intel Xeon).", "RPBE single point on a slab in our DFT code, with a search for lower electronic states, 2 runs (84 to 86 atoms): 30 to 101 s each on 16 vCPUs (AMD EPYC, Intel Xeon).", "searches for saddles and their ends with a learned potential, and not DFT (86 atoms): 24 s on one shared H100.", "rev-vdW-DF2 force constants of an adsorbate by finite differences in our DFT code (86 atoms): 142 s on 16 vCPUs (AMD EPYC)."]}